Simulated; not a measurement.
{"formula": "Ca2Cu2Zn3", "space_group": "C2/m", "property": "relaxed structure and formation energy", "method": {"name": "r²SCAN", "program": "dft", "known_error": "On alloys and other crystals with few anions or none in our tests, it missed measured formation enthalpies by 0.05 eV per atom and volumes by 1.5% on average. Its competing phases and elements may have used any of our builds. Put on one zero, their energies agreed within 0.13 meV per atom in nine of ten, but about one magnetic run in fifty ended in another state."}, "notes": ["A learned potential took the relaxation's first steps, and DFT finished it. No distortion of lower symmetry was looked for, except any that an order of spins or orbitals brings, so the crystal may be unstable against one.", "The hull is built from a list of measured and predicted phases of these elements, in the same method. Most of those were relaxed by a learned potential and then loosely by DFT, which in a few left the potential's cell as it was.", "In our tests the cohesive energies of 22 transition metals missed by 0.4 eV per atom on average, and a compound carries its elements' errors in proportion.", "The states at the Fermi level are averaged over about 0.1 eV.", "A label such as Zn1 counts that element's sites, in the structure's order.", "The formation energy is relative to fcc Ca, fcc Cu and hcp Zn.", "Our list of phases has no other structure of this formula, so none was compared."], "values": {"formation_energy_eV_per_atom": -0.233, "energy_above_hull_meV_per_atom": 13, "cohesive_energy_eV_per_atom": 2.57, "band_gap_eV": 0.0, "states_at_fermi_level_per_eV_per_atom": 0.45, "unenhanced_sommerfeld_coefficient_mJ_per_K2_per_mol_of_atoms": 1.06, "density_g_per_cm3": 5.07, "volume_Å3_per_atom": 18.86, "magnetic_order": "none", "dimensions_of_bonding": 3, "is_polar": false, "nearest_neighbours_Å": {"Cu–Zn": 2.47, "Ca–Cu": 2.88}, "neighbours": {"Ca": "4 Cu (1 at 2.88, 2 at 3.09 and 1 at 3.11 Å), 8 Zn at 3.09 to 3.35 Å and 3 Ca (1 at 3.46 and 2 at 3.67 Å)", "Cu": "5 Zn (2 at 2.47, 1 at 2.54 and 2 at 2.56 Å), 1 Cu at 2.79 Å and 4 Ca (1 at 2.88, 2 at 3.09 and 1 at 3.11 Å)", "Zn1": "4 Cu at 2.47 Å, 2 Zn at 2.69 Å and 6 Ca (2 at 3.32 and 4 at 3.35 Å) [icosahedron]", "Zn2": "3 Cu (1 at 2.54 and 2 at 2.56 Å), 3 Zn at 2.69 Å and 5 Ca (1 at 3.09, 2 at 3.19 and 2 at 3.34 Å)"}, "lowest_mixture_of_other_formulas": [{"formula": "CaZn2", "space_group": "Imma", "share_of_atoms": 0.607, "formation_energy_eV_per_atom": -0.318, "structure_is_from": "the Materials Project"}, {"formula": "CaCu5", "space_group": "P6/mmm", "share_of_atoms": 0.286, "formation_energy_eV_per_atom": -0.115, "structure_is_from": "the Materials Project"}, {"formula": "Ca3Cu4Zn2", "space_group": "C2/m", "share_of_atoms": 0.107, "formation_energy_eV_per_atom": -0.188, "structure_is_from": "OQMD"}], "energy_above_that_mixture_meV_per_atom": 13}, "structure": {"cell": {"a": 10.375, "b": 4.071, "c": 7.106, "beta": 118.39}, "sites": [["Ca", "4i", 0.3638, 0, 0.236], ["Cu", "4i", 0.3723, 0, 0.8039], ["Zn", "2a", 0, 0, 0], ["Zn", "4i", 0.1534, 0, 0.4303]], "relaxed_in": "r²SCAN", "before_relaxation": {"source": "a calculated one from the Alexandria database", "space_group": "C2/m", "cell": {"a": 10.335, "b": 4.139, "c": 7.165, "beta": 117.6}, "sites": [["Ca", "4i", 0.3615, 0, 0.2346], ["Cu", "4i", 0.3705, 0, 0.8027], ["Zn", "2a", 0, 0, 0], ["Zn", "4i", 0.1462, 0, 0.432]]}}, "notes_on_the_results": {"notes": ["The relaxed crystal is itself among the listed phases, one from Alexandria.", "No lower state came from starting with parallel spins."]}, "run_times": {"relaxation_and_ground_state": ["The learned potential PET-MAD, first guess at the structure, which DFT may not use (7 atoms): 9 s on 4 vCPUs (AMD EPYC).", "r²SCAN single point, 4 runs (7 atoms): from 8 s (240 k-points, light settings) to 19 s (240 k-points, spin-polarised, light settings) on 4 vCPUs (AMD EPYC), summing to 53 s.", "r²SCAN single point (7 atoms, 672 k-points): 10 s on 16 vCPUs (AMD EPYC).", "r²SCAN relaxation (7 atoms, 288 k-points, 5 steps): 10 s on 16 vCPUs (AMD EPYC).", "r²SCAN single point with band energies (7 atoms, 360 k-points, bands at 418 k-points): 16 s on 16 vCPUs (AMD EPYC).", "Together these used 14 vCPU-minutes."]}}